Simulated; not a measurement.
{"formula": "Cs3CoCl5", "space_group": "I4/mcm", "property": "relaxed structure and formation energy", "method": {"name": "r²SCAN+U+rVV10 (U = 2.3 eV on Co)", "program": "dft", "known_error": "On oxides and halides with a U in our tests, it missed measured formation enthalpies by 0.03 eV per atom and volumes by 2% on average. Its competing phases and elements may have used one too. Put on one zero, their energies agreed within 0.13 meV per atom in nine of ten, but about one magnetic run in fifty ended in another state."}, "notes": ["A learned potential took the relaxation's first steps, and DFT finished it. No distortion of lower symmetry was looked for, except any that an order of spins or orbitals brings, so the crystal may be unstable against one.", "The hull is built from a list of measured and predicted phases of these elements, in the same method. Most of those were relaxed by a learned potential and then loosely by DFT, which in a few left the potential's cell as it was.", "The energies of the metals with a U, and of O₂, F₂ and Cl₂, each have a shift that is fitted to measured formation enthalpies.", "A label such as Cs1 counts that element's sites, in the structure's order.", "The formation energy is relative to bcc Cs, Co's fitted energy and Cl₂'s fitted energy.", "Our list of phases has no other structure of this formula, so none was compared.", "In our tests on five chlorides and bromides, the gap in r²SCAN with a U was up to 1.5 eV too narrow.", "r²SCAN+U+rVV10 can choose the wrong magnetic order, or give one to a crystal that really has none."], "caution": "Some of these results are doubtful; see the notes after them.", "values": {"formation_energy_eV_per_atom": -1.926, "energy_above_hull_meV_per_atom": 0, "band_gap_eV": 3.59, "gap_is_direct": false, "least_direct_gap_eV": 3.62, "density_g_per_cm3": 3.54, "volume_Å3_per_atom": 33.13, "magnetic_order": "ferromagnetic", "kind_of_order_is_decided_in_this_method": false, "net_moment_μB_per_formula_unit": 3.0, "dimensions_of_bonding": 3, "is_polar": false, "nearest_neighbours_Å": {"Co–Cl": 2.27, "Cs–Cl": 3.4}, "neighbours": {"Cs1": "10 Cl (2 at 3.62 and 8 at 3.74 Å)", "Cs2": "8 Cl (2 at 3.40, 2 at 3.41 and 4 at 3.58 Å)", "Co": "4 Cl at 2.27 Å [CoCl₄ tetrahedron]", "Cl1": "6 Cs (4 at 3.41 and 2 at 3.62 Å)", "Cl2": "1 Co at 2.27 Å and 5 Cs (1 at 3.40, 2 at 3.58 and 2 at 3.74 Å)"}, "lowest_mixture_of_other_formulas": [{"formula": "Cs2CoCl4", "space_group": "Pnma", "share_of_atoms": 0.778, "formation_energy_eV_per_atom": -1.82, "structure_is_from": "the Materials Project"}, {"formula": "CsCl", "space_group": "Pm-3m", "share_of_atoms": 0.222, "formation_energy_eV_per_atom": -2.285, "structure_is_from": "the Materials Project"}], "energy_above_that_mixture_meV_per_atom": -2}, "measured": ["Measured at 4 K: a = 9.063 Å and c = 14.450 Å (Figgis et al., Acta Crystallographica B 36, 509, 1980; COD 2106309). The relaxed volume is 0.5% larger. In the measured cell, the relaxed fractional coordinates put every atom within 0.02 Å of its measured place.", "The measured magnetic order is antiferromagnetic (quoted by Wielinga et al., Physica, 1967).", "The measured direction of the moments is along c (quoted by Feng and Blöte, arXiv:0912.1467, 2009).", "A real order can be non-collinear, or repeat over a longer distance than any of the few arrangements that are calculated.", "Measured: volume 33.52 Å³/atom (diffraction).", "Measured: volume 33.17 Å³/atom (10 K, diffraction)."], "structure": {"cell": {"a": 9.081, "c": 14.465}, "sites": [["Cs", "4a", 0, 0, 0.25], ["Cs", "8h", 0.1609, 0.6609, 0], ["Co", "4b", 0, 0.5, 0.25], ["Cl", "4c", 0, 0, 0], ["Cl", "16l", 0.1429, 0.6429, 0.3423]], "relaxed_in": "r²SCAN+U+rVV10 (U = 2.3 eV on Co)", "before_relaxation": {"source": "a measured one from the Crystallography Open Database", "space_group": "I4/mcm", "cell": {"a": 9.063, "c": 14.45}, "sites": [["Cs", "4a", 0, 0, 0.25], ["Cs", "8h", 0.1622, 0.6622, 0], ["Co", "4b", 0, 0.5, 0.25], ["Cl", "4c", 0, 0, 0], ["Cl", "16l", 0.1421, 0.6421, 0.3429]]}}, "notes_on_the_results": {"notes": ["The lowest orders that were compared lie within 1 meV per magnetic atom of each other, so in this method the crystal would order only below about 10 K, if at all, unless other pairs of spins couple more strongly.", "The relaxed crystal is itself among the listed phases, one from the Materials Project, and the Materials Project or the COD lists a sample in its space group.", "The magnetic order is undecided, since the lowest states are too close to rank with confidence.", "The gap depends on the order: in r²SCAN+U+rVV10 and on the same k-points, another state, with opposed spins and no net moment, has a gap that is 0.09 eV wider.", "Occupations of the d shells' natural orbitals, out of 1 for each spin, with U = 2.3 eV on Co: Co, majority 1.00 × 5 and minority 0.99 × 2, 0.11 × 3.", "The electrons with a U may settle in several states, and this is the lowest that a search found in this cell.", "The band gap is indirect, from the zone-boundary point k = (0.5, 0.5, 0) to the zone-boundary point k = (0, 0, 1). Both edges of the gap belong to the minority spin. The least direct gap within one spin lies at the zone-boundary point k = (0.5, 0.5, 0). Here k is in the reciprocal axes of the conventional cell."]}, "run_times": {"relaxation_and_ground_state": ["r²SCAN+U+rVV10 single point, 8 runs (18 atoms, spin-polarised): from 10 s (2×2×2 k-mesh, light settings) to 32 s (16 k-points) on 4 vCPUs (AMD EPYC), summing to 2.6 min.", "r²SCAN+U+rVV10 single point, 7 runs (spin-polarised): from 13 s (36 atoms, 8 k-points, light settings) to 29 s (36 atoms, 16 k-points, light settings) on 16 vCPUs (AMD EPYC), summing to 2.1 min.", "r²SCAN+U+rVV10 search for the lowest filling of the orbitals, 2 runs (18 atoms, 9 k-points, spin-polarised, light settings): 28 s to 2.0 min each on 4 vCPUs (AMD EPYC).", "r²SCAN+U+rVV10 relaxation (18 atoms, 16 k-points, spin-polarised, 6 steps): 18 s on 16 vCPUs (AMD EPYC).", "r²SCAN+U+rVV10 single point (18 atoms, 16 k-points, light settings): 27 s on 4 vCPUs (AMD EPYC).", "r²SCAN+U+rVV10 single point with band energies, 3 runs (18 atoms, 75 k-points, spin-polarised): from 18 s (bands at 10 k-points) to 26 s (bands at 22 k-points) on 16 vCPUs (AMD EPYC), summing to 68 s.", "Together these used 79 vCPU-minutes."]}}